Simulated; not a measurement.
{"formula": "Er(ClO4)3·H2O", "space_group": "P-1", "property": "electric field gradients and quadrupole couplings", "method": {"name": "r²SCAN", "program": "our DFT code", "known_error": "In our tests on 74 crystals, 83 quadrupole couplings of various elements lay typically 10% from the measured ones, and within 25% four times in five, though small ones can be far off."}, "notes": ["The gradients are for atoms at rest. Vzz is the tensor's principal value of largest size. A coupling is the size of eQVzz/h, for the isotope's tabulated quadrupole moment Q (Stone, IAEA, INDC(NDS)-0833, 2021). A site's number counts its element's sites in the structure's order.", "Our tests had no ²H. Where water or a CH₃, NH₃ or NH₄ group turns, a measured coupling is an average, and can be far smaller.", "Any hyperfine field from the 4f moments of Er is left out.", "The remaining notes are on the crystal's structure and ground state.", "Er is calculated as trivalent, with its 4f electrons held in the core, so their moment and levels are left out. Its PAW file is pslibrary's, regenerated with an added f projector that was set by agreement with VASP.", "The gap in r²SCAN is usually too narrow, but the 4f levels that are left out, above all Pr's and Tb's, can really lie inside a wide gap, and make the real one narrower still."], "caution": "Some of these results are doubtful; see the notes after them.", "values": {"sites": {"Er": {"Vzz_1e21_V_per_m2": null}, "H1": {"Vzz_1e21_V_per_m2": 4.09, "asymmetry": 0.13, "isotope": "2H", "quadrupole_coupling_size_MHz": 0.283, "highest_NQR_line_MHz": 0.222}, "H2": {"Vzz_1e21_V_per_m2": 3.78, "asymmetry": 0.14, "isotope": "2H", "quadrupole_coupling_size_MHz": 0.261, "highest_NQR_line_MHz": 0.205}, "Cl1": {"Vzz_1e21_V_per_m2": -3.82, "asymmetry": 0.74, "Vzz_axis": "at 31° to its shortest bond (to O)", "isotope": "35Cl", "quadrupole_coupling_size_MHz": 7.55, "highest_NQR_line_MHz": 4.1}, "Cl2": {"Vzz_1e21_V_per_m2": -2.99, "asymmetry": 0.78, "Vzz_axis": "at 36° to its shortest bond (to O)", "isotope": "35Cl", "quadrupole_coupling_size_MHz": 5.9, "highest_NQR_line_MHz": 3.24}, "Cl3": {"Vzz_1e21_V_per_m2": -2.36, "asymmetry": 0.56, "Vzz_axis": "towards a neighbouring O", "isotope": "35Cl", "quadrupole_coupling_size_MHz": 4.67, "highest_NQR_line_MHz": 2.45}, "O1": {"Vzz_1e21_V_per_m2": 20.3, "asymmetry": 0.06, "isotope": "17O", "quadrupole_coupling_size_MHz": 12.5, "highest_NQR_line_MHz": 3.76}, "O2": {"Vzz_1e21_V_per_m2": 18.9, "asymmetry": 0.06, "isotope": "17O", "quadrupole_coupling_size_MHz": 11.7, "highest_NQR_line_MHz": 3.5}, "O3": {"Vzz_1e21_V_per_m2": 20.1, "asymmetry": 0.04, "isotope": "17O", "quadrupole_coupling_size_MHz": 12.5, "highest_NQR_line_MHz": 3.74}, "O4": {"Vzz_1e21_V_per_m2": 20.3, "asymmetry": 0.03, "isotope": "17O", "quadrupole_coupling_size_MHz": 12.6, "highest_NQR_line_MHz": 3.77}, "O5": {"Vzz_1e21_V_per_m2": 18.8, "asymmetry": 0.04, "isotope": "17O", "quadrupole_coupling_size_MHz": 11.6, "highest_NQR_line_MHz": 3.49}, "O6": {"Vzz_1e21_V_per_m2": -15.6, "asymmetry": 0.64, "isotope": "17O", "quadrupole_coupling_size_MHz": 9.67, "highest_NQR_line_MHz": 2.72}, "O7": {"Vzz_1e21_V_per_m2": 20.4, "asymmetry": 0.07, "isotope": "17O", "quadrupole_coupling_size_MHz": 12.7, "highest_NQR_line_MHz": 3.79}, "O8": {"Vzz_1e21_V_per_m2": 20.2, "asymmetry": 0.03, "isotope": "17O", "quadrupole_coupling_size_MHz": 12.5, "highest_NQR_line_MHz": 3.76}, "O9": {"Vzz_1e21_V_per_m2": 20.4, "asymmetry": 0.05, "isotope": "17O", "quadrupole_coupling_size_MHz": 12.6, "highest_NQR_line_MHz": 3.79}, "O10": {"Vzz_1e21_V_per_m2": 18.7, "asymmetry": 0.02, "isotope": "17O", "quadrupole_coupling_size_MHz": 11.6, "highest_NQR_line_MHz": 3.48}, "O11": {"Vzz_1e21_V_per_m2": 18.7, "asymmetry": 0.05, "isotope": "17O", "quadrupole_coupling_size_MHz": 11.6, "highest_NQR_line_MHz": 3.47}, "O12": {"Vzz_1e21_V_per_m2": 19.3, "asymmetry": 0.06, "isotope": "17O", "quadrupole_coupling_size_MHz": 11.9, "highest_NQR_line_MHz": 3.58}, "O13": {"Vzz_1e21_V_per_m2": 20.1, "asymmetry": 0.06, "isotope": "17O", "quadrupole_coupling_size_MHz": 12.4, "highest_NQR_line_MHz": 3.72}}}, "structure": {"cell": {"a": 6.668, "b": 8.047, "c": 9.441, "alpha": 76.76, "beta": 75.51, "gamma": 78.6}, "sites": [["Er", "2i", 0.1408, 0.1816, 0.1864], ["H", "2i", 0.1988, 0.4762, 0.301], ["H", "2i", 0.3321, 0.3135, 0.3772], ["Cl", "2i", 0.2086, 0.4114, 0.8044], ["Cl", "2i", 0.2793, 0.8336, 0.4866], ["Cl", "2i", 0.2953, 0.8208, 0.985], ["O", "2i", 0.0636, 0.5596, 0.8542], ["O", "2i", 0.1074, 0.3272, 0.7311], ["O", "2i", 0.1101, 0.8771, 0.9221], ["O", "2i", 0.1686, 0.8567, 0.6375], ["O", "2i", 0.201, 0.7057, 0.4433], ["O", "2i", 0.23, 0.3518, 0.3145], ["O", "2i", 0.2561, 0.2932, 0.9402], ["O", "2i", 0.2743, 0.9199, 0.1007], ["O", "2i", 0.2387, 1.0012, 0.3885], ["O", "2i", 0.3167, 0.6423, 0.0469], ["O", "2i", 0.397, 0.4668, 0.7154], ["O", "2i", 0.4984, 0.7965, 0.4825], ["O", "2i", 0.4739, 0.8631, 0.8667]], "relaxed_in": "r²SCAN", "starting_structure": "a calculated one from the Materials Project"}, "ground_state": {"method": "r²SCAN", "program": "our DFT code", "energy_above_hull_meV_per_atom": 96, "magnetic_order_without_4f_moments": "none"}, "notes_on_the_results": {"notes": ["In 10²¹ V/m², Vzz comes out as +9.16 (asymmetry 0.83) at Er. That isn't given as a value, since the 4f electrons are frozen as a round shell, which leaves out their own gradient.", "By Löwdin's projections, Cl1's p orbital along the axis of Vzz holds 0.98 electrons, and the two across it 1.01 each on average; Cl2's p orbital along the axis of Vzz holds 0.98 electrons, and the two across it 1.01 each on average; Cl3's p orbital along the axis of Vzz holds 0.98 electrons, and the two across it 1.00 each on average. These counts move charge from anions to cations, so they compare only between sites with like neighbours, and to about 0.03 electron. In our tests an imbalance of under 0.2 electron followed the gradient poorly.", "Where the asymmetry is near 1, Vzz's sign and axis say little."]}, "run_times": {"this_property": ["Our DFT code, r²SCAN single point with electric field gradients (38 atoms, 96 k-points): 28 s on 16 vCPUs (AMD EPYC).", "Our DFT code, r²SCAN single point (38 atoms, 96 k-points): 32 s on 16 vCPUs (AMD EPYC).", "Together these used 16 vCPU-minutes."]}}